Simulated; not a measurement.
{"series": "Au through graphene with a single C vacancy, under biaxial tension", "what_changes": "the strain", "about": "These values are gathered from the members' own records, and the series may have further members that aren't given here. A pair of members is compared in the methods that have both. The methods disagree on it if two put it in opposite orders, each by more than any stated margin, and it's otherwise too close to tell if one is within that margin. Signs are counted likewise. A percentage is null where the mean size is within the margin. Agreement between methods doesn't show that they're right.", "quantities": [{"quantity": "the barrier for one neutral atom to pass through, from where it lands on the upper face (0 where it falls into the opening; a low one can hide a deep trap, as it leaves out the energy to get away), in eV", "methods_and_checks": ["Plane-wave PAW DFT in our DFT code, on a neutral, free-standing sheet. r²SCAN+rVV10 (in TaS₂ and NbS₂, rev-vdW-DF2) relaxed the minima and paths, which the learned potential PET-MAD-S 1.6 proposed, and the other functionals are single points at its structures. The barriers are unchecked, as we found no measured one for a metal's passage through a known opening. Against related measurements, mostly on supported sheets or bulk crystals, r²SCAN+rVV10 missed two of our marks. Taking a top under the free atom's energy plus 0.3 eV as passable, it gave 4 of 5 reported outcomes (3 of them inferred with DFT's help), but not the only one that was blocked, Au at bilayer silica. For K on graphene it gave a binding 46% (0.46 eV) stronger, and a height just over 7% lower, than those on graphite, against marks of 25% and 7%. It met our marks on 6 bond lengths in graphene's holes (1.2% off on average; 4 are EXAFS fits of N-doped carbon powders) and on adatoms' sites and magnetism (5 of 6 right, but not Co's site). The search can miss a lower path or minimum. A second one, with other random starts and twice the effort, moved 5 of 58 random cases' barriers by over 0.1 eV: one down by 0.4 eV (53%), and four up by 8 to 14%. Another learned potential led DFT to a barrier over 0.1 eV lower in 2 of 27 (by 4 to 5%), and to such a deeper minimum in 1 of 28 (by 7% of its binding). Cells about twice as large moved 10 barriers by 0.05 eV on average (1.5% of their mean, but 45% of the smallest), and their binding energies by up to 7%, though the cases that depend most on the k-mesh weren't among them. In 4 cases VASP, on the same structures, differed by up to 0.02 eV in the barrier (at most 8%) and up to 0.13 eV in the binding energy (29% of that one)."], "members": [{"member": "0%", "r²SCAN+rVV10": 2.57, "HSE06+rVV10": 2.52, "rev-vdW-DF2": 2.62, "RPBE": 2.72}, {"member": "2%", "note": "In r²SCAN+rVV10 the opening holds the atom 2.7 eV more tightly than the perfect sheet does, so getting away costs more than passing.", "r²SCAN+rVV10": 1.97, "HSE06+rVV10": 1.88, "rev-vdW-DF2": 2.08, "RPBE": 2.27}, {"member": "4%", "note": "In r²SCAN+rVV10 the opening holds the atom 3.0 eV more tightly than the perfect sheet does, so getting away costs more than passing.", "r²SCAN+rVV10": 1.23, "HSE06+rVV10": 1.14, "rev-vdW-DF2": 1.35, "RPBE": 1.53}, {"member": "6%", "note": "In r²SCAN+rVV10 the opening holds the atom 3.4 eV more tightly than the perfect sheet does, so getting away costs more than passing.", "r²SCAN+rVV10": 0.57, "HSE06+rVV10": 0.41, "rev-vdW-DF2": 0.7, "RPBE": 0.85}], "agreement": {"margin": 0.1, "all methods": {"on_each_member's_sign": {"agree": 4, "disagree": 0}, "on_each_pair's_order": {"agree": 6, "disagree": 0}}, "HSE06+rVV10 against r²SCAN+rVV10": {"on_each_member's_sign": {"agree": 4, "disagree": 0}, "on_each_pair's_order": {"agree": 6, "disagree": 0}, "mean_difference": -0.0975, "mean_absolute_difference_as_percent_of_the_mean_size": 6.2, "mean_absolute_difference_in_changes_between_members_as_percent_of_their_mean_size": 4.9}, "rev-vdW-DF2 against r²SCAN+rVV10": {"on_each_member's_sign": {"agree": 4, "disagree": 0}, "on_each_pair's_order": {"agree": 6, "disagree": 0}, "mean_difference": 0.103, "mean_absolute_difference_as_percent_of_the_mean_size": 6.5, "mean_absolute_difference_in_changes_between_members_as_percent_of_their_mean_size": 3.7}, "RPBE against r²SCAN+rVV10": {"on_each_member's_sign": {"agree": 4, "disagree": 0}, "on_each_pair's_order": {"agree": 6, "disagree": 0}, "mean_difference": 0.258, "mean_absolute_difference_as_percent_of_the_mean_size": 16.2, "mean_absolute_difference_in_changes_between_members_as_percent_of_their_mean_size": 7.0}}}, {"quantity": "the atom's binding energy in the deepest minimum that was found at the opening with the sheet's atoms in their places, from the free atom (positive where it binds), in eV", "methods_and_checks": ["Plane-wave PAW DFT in our DFT code, on a neutral, free-standing sheet. r²SCAN+rVV10 (in TaS₂ and NbS₂, rev-vdW-DF2) relaxed the minima and paths, which the learned potential PET-MAD-S 1.6 proposed, and the other functionals are single points at its structures. The barriers are unchecked, as we found no measured one for a metal's passage through a known opening. Against related measurements, mostly on supported sheets or bulk crystals, r²SCAN+rVV10 missed two of our marks. Taking a top under the free atom's energy plus 0.3 eV as passable, it gave 4 of 5 reported outcomes (3 of them inferred with DFT's help), but not the only one that was blocked, Au at bilayer silica. For K on graphene it gave a binding 46% (0.46 eV) stronger, and a height just over 7% lower, than those on graphite, against marks of 25% and 7%. It met our marks on 6 bond lengths in graphene's holes (1.2% off on average; 4 are EXAFS fits of N-doped carbon powders) and on adatoms' sites and magnetism (5 of 6 right, but not Co's site). The search can miss a lower path or minimum. A second one, with other random starts and twice the effort, moved 5 of 58 random cases' barriers by over 0.1 eV: one down by 0.4 eV (53%), and four up by 8 to 14%. Another learned potential led DFT to a barrier over 0.1 eV lower in 2 of 27 (by 4 to 5%), and to such a deeper minimum in 1 of 28 (by 7% of its binding). Cells about twice as large moved 10 barriers by 0.05 eV on average (1.5% of their mean, but 45% of the smallest), and their binding energies by up to 7%, though the cases that depend most on the k-mesh weren't among them. In 4 cases VASP, on the same structures, differed by up to 0.02 eV in the barrier (at most 8%) and up to 0.13 eV in the binding energy (29% of that one)."], "members": [{"member": "0%", "r²SCAN+rVV10": 2.74, "HSE06+rVV10": 2.51, "rev-vdW-DF2": 2.56, "RPBE": 1.68}, {"member": "2%", "r²SCAN+rVV10": 3.22, "HSE06+rVV10": 3.13, "rev-vdW-DF2": 3.12, "RPBE": 2.21}, {"member": "4%", "r²SCAN+rVV10": 3.63, "HSE06+rVV10": 3.54, "rev-vdW-DF2": 3.6, "RPBE": 2.64}, {"member": "6%", "r²SCAN+rVV10": 4.01, "HSE06+rVV10": 3.9, "rev-vdW-DF2": 4.05, "RPBE": 3.05}], "agreement": {"margin": 0.1, "all methods": {"on_each_member's_sign": {"agree": 4, "disagree": 0}, "on_each_pair's_order": {"agree": 6, "disagree": 0}}, "HSE06+rVV10 against r²SCAN+rVV10": {"on_each_member's_sign": {"agree": 4, "disagree": 0}, "on_each_pair's_order": {"agree": 6, "disagree": 0}, "mean_difference": -0.13, "mean_absolute_difference_as_percent_of_the_mean_size": 3.8, "mean_absolute_difference_in_changes_between_members_as_percent_of_their_mean_size": 10.4}, "rev-vdW-DF2 against r²SCAN+rVV10": {"on_each_member's_sign": {"agree": 4, "disagree": 0}, "on_each_pair's_order": {"agree": 6, "disagree": 0}, "mean_difference": -0.0675, "mean_absolute_difference_as_percent_of_the_mean_size": 2.6, "mean_absolute_difference_in_changes_between_members_as_percent_of_their_mean_size": 17.3}, "RPBE against r²SCAN+rVV10": {"on_each_member's_sign": {"agree": 4, "disagree": 0}, "on_each_pair's_order": {"agree": 6, "disagree": 0}, "mean_difference": -1.01, "mean_absolute_difference_as_percent_of_the_mean_size": 29.6, "mean_absolute_difference_in_changes_between_members_as_percent_of_their_mean_size": 7.6}}}]}